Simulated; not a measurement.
{"formula": "Cs2Au2VTe4", "space_group": "C222", "property": "electric field gradients and quadrupole couplings", "method": {"name": "r²SCAN+rVV10", "program": "dft", "known_error": "These runs use the DFT code's usual PAW data, as the ground state did."}, "notes": ["The gradients are for atoms at rest. Vzz is the tensor's principal value of largest size. A coupling is the size of eQVzz/h, for the isotope's tabulated quadrupole moment Q (Stone, IAEA, INDC(NDS)-0833, 2021). A site's number counts its element's sites in the structure's order.", "Spin–orbit coupling is left out, which can move the gradients at and beside Au and Te. In our tests it moved some heavy elements' by next to nothing, and Bi's in Bi₂Se₃ by over half.", "The gradients are those of the magnetic state, whose order, uneven filling of the orbitals or slight distortion can give a site a gradient or an asymmetry that the structure's symmetry forbids. Where it makes a site's atoms differ, the largest is given. An NQR line leaves out the hyperfine field of that order, which would split it.", "The remaining notes are on the crystal's structure and ground state.", "r²SCAN+rVV10 can give a metal moments that are too large, or that the real one lacks, and can choose the wrong order."], "caution": "Some of these results are doubtful; see the notes after them.", "values": {"sites": {"Cs": {"Vzz_1e21_V_per_m2": -4.15, "asymmetry": 0.34, "isotope": "133Cs", "quadrupole_coupling_size_MHz": 0.344, "highest_NQR_line_MHz": 0.073}, "Au1": {"Vzz_1e21_V_per_m2": -7.74, "asymmetry": 0.58, "Vzz_axis": "along a", "isotope": "197Au", "quadrupole_coupling_size_MHz": 102, "highest_NQR_line_MHz": 54.0}, "Au2": {"Vzz_1e21_V_per_m2": -8.04, "asymmetry": 0.62, "Vzz_axis": "along c", "isotope": "197Au", "quadrupole_coupling_size_MHz": 106, "highest_NQR_line_MHz": 56.4}, "V": {"Vzz_1e21_V_per_m2": 1.7, "asymmetry": 0.17, "isotope": "51V", "quadrupole_coupling_size_MHz": 2.13, "highest_NQR_line_MHz": 0.456}, "Te": {"Vzz_1e21_V_per_m2": 19.1, "asymmetry": 0.61}}}, "structure": {"cell": {"a": 6.469, "b": 14.669, "c": 6.45}, "sites": [["Cs", "4k", 0.25, 0.25, 0.266], ["Au", "2a", 0, 0, 0], ["Au", "2c", 0.5, 0, 0.5], ["V", "2b", 0, 0.5, 0], ["Te", "8l", 0.2341, 0.397, 0.7677]], "relaxed_in": "r²SCAN+rVV10", "starting_structure": "a calculated one from the Open Quantum Materials Database"}, "ground_state": {"method": "r²SCAN+rVV10", "program": "dft", "energy_above_hull_meV_per_atom": 69, "magnetic_order": "ferromagnetic", "kind_of_order_is_decided_in_this_method": false}, "notes_on_the_results": {"notes": ["By Löwdin's projections in the DFT code, Au1's d orbitals hold 9.74 electrons, and dxy + dx²−y² − (dxz + dyz)/2 − dz² is 0.00, with z along the axis of Vzz; Au2's d orbitals hold 9.74 electrons, and dxy + dx²−y² − (dxz + dyz)/2 − dz² is 0.00, with z along the axis of Vzz. These counts move charge from anions to cations, so they compare only between sites with like neighbours, and to about 0.03 electron. A positive imbalance makes Vzz more positive, but uneven p orbitals, which aren't counted, often outweigh it.", "The gradient at Au1 and Au2 is less sure than the known error says. Those of linear gold(I) were 11 to 38% too small, and those of square-planar gold(III) up to 1.9 mm/s off, most of all where the measured one is near zero.", "At Cs, V and Te, a coarser mesh of k-points may change the gradient by up to a quarter, or by 0.04 × 10²¹ V/m² where it is small.", "The remaining notes are on the crystal's structure and ground state.", "The magnetic order is undecided, since the lowest states are too close to rank with confidence."]}, "run_times": {"this_property": ["r²SCAN+rVV10 single point with electric field gradients (9 atoms, 1,440 k-points, spin-polarised): 2.9 min on 16 vCPUs (AMD EPYC).", "r²SCAN+rVV10 single point with electric field gradients on a coarser k-mesh as a check (9 atoms, 600 k-points, spin-polarised): 1.8 min on 16 vCPUs (Intel Xeon).", "r²SCAN+rVV10 single point (9 atoms, 288 k-points, spin-polarised): 1.9 min on 16 vCPUs (Intel Xeon).", "Together these used 1.8 vCPU-hours."]}}